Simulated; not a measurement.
{"formula": "MgCu4Ge", "space_group": "F-43m", "property": "relaxed structure and formation energy", "method": {"name": "r²SCAN", "program": "dft", "known_error": "On alloys and other crystals with few anions or none in our tests, it missed measured formation enthalpies by 0.05 eV per atom and volumes by 1.5% on average. Its competing phases and elements may have used any of our builds. Put on one zero, their energies agreed within 0.13 meV per atom in nine of ten, but about one magnetic run in fifty ended in another state."}, "notes": ["A learned potential took the relaxation's first steps, and DFT finished it. No distortion of lower symmetry was looked for, except any that an order of spins or orbitals brings, so the crystal may be unstable against one.", "The hull is built from a list of measured and predicted phases of these elements, in the same method. Most of those were relaxed by a learned potential and then loosely by DFT, which in a few left the potential's cell as it was.", "In our tests the cohesive energies of 22 transition metals missed by 0.4 eV per atom on average, and a compound carries its elements' errors in proportion.", "The states at the Fermi level are averaged over about 0.1 eV.", "The formation energy is relative to hcp Mg, fcc Cu and diamond Ge.", "Our list of phases has no other structure of this formula, so none was compared."], "structure": {"cell": {"a": 6.864}, "sites": [["Mg", "4a", 0, 0, 0], ["Cu", "16e", 0.6253, 0.6253, 0.6253], ["Ge", "4c", 0.25, 0.25, 0.25]], "relaxed_in": "r²SCAN", "before_relaxation": {"source": "a calculated one from the Alexandria database", "space_group": "F-43m", "cell": {"a": 6.957}, "sites": [["Mg", "4a", 0, 0, 0], ["Cu", "16e", 0.6252, 0.6252, 0.6252], ["Ge", "4c", 0.25, 0.25, 0.25]]}}, "values": {"formation_energy_eV_per_atom": -0.032, "energy_above_hull_meV_per_atom": 73, "cohesive_energy_eV_per_atom": 3.56, "band_gap_eV": 0.0, "states_at_fermi_level_per_eV_per_atom": 0.13, "unenhanced_sommerfeld_coefficient_mJ_per_K2_per_mol_of_atoms": 0.31, "density_g_per_cm3": 7.21, "volume_Å3_per_atom": 13.47, "magnetic_order": "none", "dimensions_of_bonding": 3, "is_polar": false, "nearest_neighbours_Å": {"Cu–Cu": 2.42, "Cu–Ge": 2.85, "Mg–Cu": 2.85}, "neighbours": {"Mg": "12 Cu at 2.85 Å and 4 Ge at 2.97 Å", "Cu": "6 Cu (3 at 2.42 and 3 at 2.43 Å), 3 Mg at 2.85 Å and 3 Ge at 2.85 Å [icosahedron]", "Ge": "12 Cu at 2.85 Å and 4 Mg at 2.97 Å"}, "lowest_mixture_of_other_formulas": [{"formula": "Mg2Cu3Ge", "space_group": "P6_3/mmc", "share_of_atoms": 0.5, "formation_energy_eV_per_atom": -0.211, "structure_is_from": "the Materials Project"}, {"formula": "Cu", "share_of_atoms": 0.417}, {"formula": "Ge", "share_of_atoms": 0.083}], "energy_above_that_mixture_meV_per_atom": 73}, "notes_on_the_results": {"notes": ["The relaxed crystal is itself among the listed phases, one built by analogy with a form of MgCu₄Sn.", "No lower state came from starting with parallel spins.", "Its electrons could fill whole bands, but these overlap the next by at least 1.12 eV."]}, "run_times": {"relaxation_and_ground_state": ["The learned potential PET-MAD, first guess at the structure, which DFT may not use (6 atoms): 11 s on 4 vCPUs (Intel Xeon).", "r²SCAN single point, 5 runs (6 atoms): from 6 s (432 k-points, light settings) to 11 s (10×10×10 k-mesh) on 4 vCPUs, summing to 40 s.", "r²SCAN relaxation (6 atoms, 8×8×8 k-mesh, 5 steps): 11 s on 4 vCPUs (AMD EPYC).", "r²SCAN single point with band energies (6 atoms, 8×8×8 k-mesh, bands at 108 k-points): 11 s on 4 vCPUs (AMD EPYC).", "Together these used 4.9 vCPU-minutes."]}}